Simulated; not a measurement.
{"formula": "NiPdTe2", "space_group": "P-1", "property": "band gap", "method": {"name": "HSE06, without phonons or spin–orbit coupling, but for the values that name the coupling", "program": "dft", "known_error": "In our tests HSE06 closed several narrow gaps, of up to 0.3 eV, and an optical one of 0.75 eV. A zero can also be false where the real crystal has a lower symmetry."}, "notes": ["The calculation keeps the crystal's symmetry, so it could miss a gap that needs orbitals or charges to order, or atoms to pair."], "values": {"band_gap_eV": 0.0, "band_gap_with_spin_orbit_eV": 0.0}, "structure": {"cell": {"a": 4.145, "b": 6.368, "c": 6.88, "alpha": 87.07, "beta": 93.07, "gamma": 78.75}, "sites": [["Ni", "2i", 0.193, 0.5878, 0.9367], ["Pd", "1a", 0, 0, 0], ["Pd", "1h", 0.5, 0.5, 0.5], ["Te", "2i", 0.0502, 0.3057, 0.7104], ["Te", "2i", 0.3986, 0.2301, 0.2013]], "relaxed_in": "r²SCAN", "starting_structure": "a calculated one from the Alexandria database"}, "ground_state": {"method": "r²SCAN", "program": "dft", "energy_above_hull_meV_per_atom": 105, "band_gap_eV": 0.0, "band_gap_with_spin_orbit_eV": 0.0, "magnetic_order": "none"}, "notes_on_the_results": {"notes": ["When HSE06 is made self-consistent with spin–orbit coupling, there is still no gap."]}, "run_times": {"this_property": ["HSE06 single point with band energies (8 atoms, 84 k-points, bands at 15 k-points): 49 s on 16 vCPUs (Intel Xeon).", "HSE06 single point (8 atoms, 84 k-points): 31 s on 16 vCPUs (Intel Xeon).", "r²SCAN+SOC single point with band energies (8 atoms, 162 k-points, with a search for the band edges over many further k-points): 42 s on 16 vCPUs (Intel Xeon).", "HSE06+SOC single point with band energies (8 atoms, 84 k-points, bands at 2 k-points): 5.2 min on 32 vCPUs (Intel Xeon).", "Together these used 3.3 vCPU-hours."]}}